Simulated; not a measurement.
{"formula": "Zr2WSi2", "space_group": "P4/mbm", "property": "optical response and colour of a metal", "method": {"name": "r²SCAN", "program": "dft", "known_error": "In our tests on 21 metals, its reflectance near 633 nm missed the measured one by 4 percentage points in the median, but by 19 to 28 in copper, TiN and AuAl₂, and in an earlier test by 38 in VN."}, "notes": ["The spectrum is that of independent particles, without local fields or spin–orbit coupling. The free electrons' damping isn't calculated, but taken as 0.1 eV. The transitions between bands are smeared by 0.1 eV, and their lifetimes, which would smooth peaks and dips, are left out.", "A reflectance is a flat surface's at normal incidence, and the colour is that of its mirror reflection in daylight. They and ε are means over polarisations. The film is free-standing and has that mean ε, and the sunlight is AM1.5G. The sphere is far smaller than the wavelength, and a value for a range is a mean over photon energy.", "The lowest plasmon is taken as the first energy at which ε₁ rises through zero with an ε₂ under 2, or under 5 if that zero is sharp. The strongest peak of energy loss can lie far higher. Over 8 eV ε₁ often grazes zero, so the plasmon can be many eV wide, and another zero could have counted. Its energy hasn't been tested against measurement."], "values": {"unscreened_plasma_energy_of_free_electrons_eV": 2.53, "least_unscreened_plasma_energy_over_polarisations_eV": 2.43, "polarisation_of_plasmon_and_onset": "none, as they are those of the mean ε", "lowest_plasmon_eV": 19.04, "interband_onset_eV": null, "reflectance_percent": {"450 nm": 47, "550 nm": 50, "633 nm": 51, "650 nm": 52}, "permittivity_at_633_nm": {"ε1": 3.9, "ε2": 20}, "interband_ε2": {"0.5 eV": 63, "0.75 eV": 38, "1 eV": 32, "1.25 eV": 34, "1.5 eV": 30, "2 eV": 20, "3 eV": 16, "5 eV": 9.1}, "colour_CIELAB": {"L*": 76, "a*": 0, "b*": 2, "C*": 2}, "sunlight_absorbed_by_an_opaque_piece_percent": 45, "daylight_through_a_10_nm_film_percent": 23, "width_of_hyperbolic_range_eV": 0.0, "absorption_of_a_small_sphere_in_water_um2_per_um3": {"400 to 700 nm": 13, "700 to 1350 nm": 4.3}, "mean_interband_ε2_from_800_to_2500_nm": 37}, "structure": {"cell": {"a": 6.699, "c": 3.794}, "sites": [["Zr", "4g", 0.1748, 0.6748, 0], ["W", "2b", 0, 0, 0.5], ["Si", "4h", 0.372, 0.872, 0.5]], "relaxed_in": "r²SCAN", "starting_structure": "a calculated one from the Alexandria database"}, "ground_state": {"method": "r²SCAN", "program": "dft", "energy_above_hull_meV_per_atom": 27, "magnetic_order": "none"}, "notes_on_the_results": {"notes": ["The free electrons' plasma energy is 2.53 eV (2.6 across c and 2.4 along c). The mean ε₁ first rises through zero at 0.33 eV, but with an ε₂ of 85 that is too damped to count as a plasmon. The lowest zero that is sharp, or has little loss, is the plasmon at 19.04 eV.", "Up to 8 eV, the mean ε₂ of the transitions between bands has a local peak of 11 at 7.0 eV. It is already over 1 at 0.3 eV, the lowest energy that is looked at, so no onset is given. A clear window, in which it stays under 1 just above the plasmon, is looked for only where the plasmon lies under 5 eV.", "At 633 nm, depending on the polarisation, it reflects 53% across c and 48% along c, a contrast of 5 points.", "The absorption of a small sphere of it in water has no strong, clear peak between 0.5 and 5 eV, but rises to 50 μm² per μm³ by 5 eV. The sphere's plasmon needs ε₁ near −3.5 and a small ε₂.", "From 5.69 eV to 6.70 eV, ε₁ is negative for one polarisation and positive for another, and that is the widest of several such stretches. But to count as hyperbolic it has to be larger in size than ε₂ in both, and no such range is 0.05 eV wide. Within that stretch it comes nearest at 6.21 eV, where ε is 1.5 + 9.2i across c and −1.5 + 9.2i along c."]}, "run_times": {"this_property": ["r²SCAN single point with independent-particle optics (10 atoms, 350 k-points, 175-point k-mesh for the optics, 128 bands, k·p interpolation between the k-points): 59 s on 4 vCPUs (AMD EPYC)."]}}